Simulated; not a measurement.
{"formula": "K2AmF6", "space_group": "Immm", "property": "magnetic ground state among collinear orders", "method": {"name": "r²SCAN", "program": "dft", "known_error": "On compounds of Ce, Yb and the actinides in our tests, it told rightly whether a magnet has a net moment or is an antiferromagnet in 29 of 41, and gave moments to 30 of 43 that have no magnetic order."}, "notes": ["The moments are spins alone, and a site's is that within a sphere whose radius is about 0.4 of its atom's shortest bond.", "The values with spin–orbit coupling rest on a further run, with no atom moved and the spins started along c. All the others leave it out.", "Nearly all the compounds of Am from which the hull is built are copies of like elements' compounds, so a missing competing phase is likelier than usual.", "A partly filled 5f shell has several states in r²SCAN, and a calculation can end in one that is up to 0.1 eV per atom above the lowest, with another gap and another ranking of the magnetic orders. In our tests against measurement, r²SCAN bound trivalent americium too weakly, by about 0.8 eV for each Am atom, and tetravalent by 0.4. So it can make americium divalent where it really isn't.", "The moments on americium are the spins alone, without the orbital moment, which opposes the spin and is usually as large or larger. The real moments on americium, and their order, may be quite different, or they may vanish.", "r²SCAN puts the filled 5f levels of americium too high and the empty ones too low, so the real gap may be much wider than r²SCAN's, as it was by 1.5 to 2 eV in our tests of three dioxides.", "With spin–orbit coupling a gap in r²SCAN is usually too narrow, so it needn't be nearer the real one than the gap without."], "caution": "Some of these results are doubtful; see the notes after them.", "values": {"magnetic_order": "antiferromagnetic", "kind_of_order_is_decided_in_this_method": true, "net_moment_μB_per_formula_unit": 0.0, "site_moments_μB": {"Am": [4.55, -4.55]}, "with_spin_orbit": {"sizes_of_spin_moments_μB": {"Am": 4.38}}, "without_it_on_the_same_k_points": {"sizes_of_spin_moments_μB": {"Am": 4.55}}, "list_of_orders": [{"order": "the ground state's order (spins opposed in all of the Am–Am pairs at 4.08 Å, none at 6.09 Å and half at 7.09 Å)", "energy_meV_per_magnetic_atom": -1.2}, {"order": "spins opposed in all of the Am–Am pairs at 4.08 Å, all at 6.09 Å and half at 7.09 Å", "energy_meV_per_magnetic_atom": -1.2}, {"order": "parallel spins", "energy_meV_per_magnetic_atom": 0}, {"order": "spins opposed in none of the Am–Am pairs at 4.08 Å, none at 6.09 Å and all at 7.09 Å", "energy_meV_per_magnetic_atom": 0.1}]}, "structure": {"cell": {"a": 4.078, "b": 6.087, "c": 12.131}, "sites": [["K", "4i", 0, 0, 0.3345], ["Am", "2a", 0, 0, 0], ["F", "4h", 0, 0.2981, 0.5], ["F", "8l", 0, 0.2218, 0.1398]], "relaxed_in": "r²SCAN", "starting_structure": "a guess, made by putting other elements into another crystal's structure, with its cell estimated from like compounds, by learned potentials and a fit to DFT's volumes"}, "ground_state": {"method": "r²SCAN", "program": "dft", "energy_above_hull_meV_per_atom": 0}, "notes_on_the_results": {"notes": ["By their coarse meshes of k-points, the list's energies can be several meV off.", "Spins are opposed in all of the Am–Am pairs at 4.08 Å. The spins form alternating (101) layers, 3.9 Å apart.", "This is the lowest state found from five collinear starts. The list's distances and energies, per Am, are from rougher runs with fewer k-points, on the structure relaxed from parallel spins. With the full k-points, and relaxed only where that promised a gain, this state lies 1.2 meV per Am below parallel spins. Relaxing this order promised next to no gain, so its structure is the one to which the parallel start relaxed. The list leaves out further states, from +0.1 up."]}}